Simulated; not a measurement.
{"formula": "Hf6AlN", "space_group": "R-3", "property": "orbital make-up of the electronic states", "method": {"name": "r²SCAN, with Löwdin's projections of the states", "program": "our DFT code", "known_error": "In our tests on 61 crystals, our DFT code and VASP agreed within 0.05 eV on a centre and 1 point on a share nine times in ten, but another choice of orbitals often changes a share by 10 to 60% of itself, and typically moves a centre by 0.1 eV, or by 0.3 for an early metal's d and 0.7 for a metal's p."}, "notes": ["Our DFT code projects the states on free atoms' orbitals, made orthogonal by Löwdin's method, and our own script averages over energy, so counts and shares are approximate.", "A shell's centre is the mean energy of the middle 80% of its filled states, over all its element's atoms, and its marks are the means around their 10% and 90% points. Its count includes its share of the bonds, so a formally empty shell has one too.", "What a shell has below the lowest energy that is counted, as in the 2s bands of N, O and F, is left out, so its count can be short.", "Energies are from the Fermi level, and states are counted down to −12 eV. A shell may have gaps between its marks, so its centre is a mean and needn't be a level. Weight in a distant band can pull a mark far out, and the centre too.", "Densities of states are of both spins, and are converged to about 5%, except beside narrow peaks and in dips. Those at the Fermi level are averaged over about 0.1 eV, so beside a steep edge they take in its tail.", "The rest of the states lies in shells that aren't named, such as most elements' outer s, or in no orbital, as between the atoms. Most metals' empty p shells aren't projected on, so their neighbours' counts and shares take in part of that weight.", "These states are calculated without spin–orbit coupling, which would split Hf 5d."], "values": {"filled_shells": {"Hf 5d": {"electrons_per_atom": 2.9, "centre_eV": -1.76, "lower_mark_eV": -5.0, "upper_mark_eV": -0.3}, "Al 3p": {"electrons_per_atom": 2.5, "centre_eV": -2.37, "lower_mark_eV": -4.6, "upper_mark_eV": -0.8}, "N 2p": {"electrons_per_atom": 4.1, "centre_eV": -5.36, "lower_mark_eV": -6.3, "upper_mark_eV": -2.5}}, "states_at_the_fermi_level_per_eV_per_atom": 0.76, "mean_states_per_eV_per_atom_in_ranges_from_the_fermi_level": {"−1.5 to 0 eV": 0.86, "−0.3 to 0 eV": 0.77, "0 to 0.3 eV": 0.67, "0 to 1.5 eV": 0.68}, "shares_at_the_fermi_level_percent": {"Hf 5d": 86, "Al 3p": 3, "N 2p": 2, "the rest": 9}, "states_at_the_fermi_level_per_eV_per_atom_of_its_element": {"Hf 5d": 0.88, "Al 3p": 0.17, "N 2p": 0.095}}, "structure": {"cell": {"a": 8.365, "c": 7.561}, "sites": [["Hf", "18f", 0.0733, 0.2496, 0.6623], ["Al", "3a", 0, 0, 0], ["N", "3b", 0, 0, 0.5]], "relaxed_in": "r²SCAN", "starting_structure": "a calculated one from the Alexandria database"}, "ground_state": {"method": "r²SCAN", "program": "our DFT code", "energy_above_hull_meV_per_atom": 102, "magnetic_order": "none"}, "notes_on_the_results": {"notes": ["Within 1.5 eV of the Fermi level the density of states, per eV and atom and averaged over about 0.1 eV, is highest (1.15) at −1.30 eV. It stays above half of that from −2.33 to +0.23 eV, which reaches beyond those 1.5 eV. Within 1.5 eV of the Fermi level it is lowest (0.47) at the upper end of that range."]}, "run_times": {"this_property": ["Our DFT code, r²SCAN single point with density of states (8 atoms, 7×7×7 k-mesh, 13×13×13 k-mesh for the density of states): 31 s on 16 vCPUs (AMD EPYC)."]}}